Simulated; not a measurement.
{"formula": "Sr2MgNi3Ge4", "space_group": "P-4m2", "property": "optical response and colour of a metal", "method": {"name": "r²SCAN", "program": "dft", "known_error": "In our tests on 21 metals, its reflectance near 633 nm missed the measured one by 4 percentage points in the median, but by 19 to 28 in copper, TiN and AuAl₂, and in an earlier test by 38 in VN."}, "notes": ["The spectrum is that of independent particles, without local fields or spin–orbit coupling. The free electrons' damping isn't calculated, but taken as 0.1 eV. The transitions between bands are smeared by 0.1 eV, and their lifetimes, which would smooth peaks and dips, are left out.", "A reflectance is a flat surface's at normal incidence, and the colour is that of its mirror reflection in daylight. They and ε are means over polarisations. The film is free-standing and has that mean ε, and the sunlight is AM1.5G. The sphere is far smaller than the wavelength, and a value for a range is a mean over photon energy. The dip is the lowest clear local minimum from 390 to 750 nm, and its place is only rough.", "The lowest plasmon is taken as the first energy at which ε₁ rises through zero with an ε₂ under 2, or under 5 if that zero is sharp. The strongest peak of energy loss can lie far higher. Over 8 eV ε₁ often grazes zero, so the plasmon can be many eV wide, and another zero could have counted. Its energy hasn't been tested against measurement."], "values": {"unscreened_plasma_energy_of_free_electrons_eV": 4.43, "least_unscreened_plasma_energy_over_polarisations_eV": 3.34, "polarisation_of_plasmon_and_onset": "across c", "lowest_plasmon_eV": 14.27, "interband_onset_eV": null, "reflectance_percent": {"450 nm": 34, "550 nm": 48, "633 nm": 58, "650 nm": 58}, "permittivity_at_633_nm": {"ε1": -6.1, "ε2": 10}, "dip_in_reflectance": {"wavelength_nm": 410, "reflectance_percent": 29}, "interband_ε2": {"0.5 eV": 67, "0.75 eV": 37, "1 eV": 26, "1.25 eV": 21, "1.5 eV": 15, "2 eV": 9.7, "3 eV": 6.3, "5 eV": 6.7}, "plasmonic_quality_−ε1/ε2_at_633_nm": 0.59, "colour_CIELAB": {"L*": 76, "a*": 3, "b*": 17, "C*": 17}, "sunlight_absorbed_by_an_opaque_piece_percent": 40, "daylight_through_a_10_nm_film_percent": 45, "width_of_hyperbolic_range_eV": 0.0, "absorption_of_a_small_sphere_in_water_um2_per_um3": {"400 to 700 nm": 28, "700 to 1350 nm": 6.6}, "mean_interband_ε2_from_800_to_2500_nm": 30}, "structure": {"cell": {"a": 4.248, "c": 10.208}, "sites": [["Sr", "2g", 0, 0.5, 0.2587], ["Mg", "1a", 0, 0, 0], ["Ni", "1b", 0.5, 0.5, 0], ["Ni", "2g", 0, 0.5, 0.6131], ["Ge", "1c", 0.5, 0.5, 0.5], ["Ge", "1d", 0, 0, 0.5], ["Ge", "2g", 0, 0.5, 0.8524]], "relaxed_in": "r²SCAN", "starting_structure": "a calculated one from the Alexandria database"}, "ground_state": {"method": "r²SCAN", "program": "dft", "energy_above_hull_meV_per_atom": 75, "magnetic_order": "none"}, "notes_on_the_results": {"notes": ["The free electrons' plasma energy is 4.43 eV (4.9 across c and 3.3 along c). The plasmon is given for light polarised across c, where the crystal conducts best. That polarisation's ε₁ first rises through zero at 2.56 eV, but with an ε₂ of 7.0 that is too damped to count as a plasmon. The lowest zero that is sharp, or has little loss, is the plasmon at 14.27 eV.", "Up to 8 eV, the mean ε₂ of the transitions between bands has a local peak of 11 at 4.1 eV. For light polarised across c, the ε₂ of the transitions between bands is already over 1 at 0.3 eV, the lowest energy that is looked at, so no onset is given. A clear window, in which it stays under 1 just above the plasmon, is looked for only where the plasmon lies under 5 eV.", "At 633 nm, depending on the polarisation, it reflects 55% across c and 65% along c, a contrast of 10 points.", "Between 0.5 and 5 eV, a small sphere of it in water absorbs with its most prominent peak at 2.68 eV, where its cross-section for each volume is 35 μm² per μm³ and ε is −1.5 + 6.1i for the polarisation that absorbs most. By 5 eV that cross-section has risen further, to 67. The sphere's plasmon needs ε₁ near −3.5 and a small ε₂.", "From 4.12 eV to 4.66 eV, ε₁ is negative for one polarisation and positive for another, and that is the widest of several such stretches. But to count as hyperbolic it has to be larger in size than ε₂ in both, and no such range is 0.05 eV wide. Within that stretch it comes nearest at 4.40 eV, where ε is −2.6 + 9.9i across c and 1.6 + 7.1i along c."]}, "run_times": {"this_property": ["r²SCAN single point with independent-particle optics (10 atoms, 294 k-points, 147-point k-mesh for the optics, 152 bands, k·p interpolation between the k-points): 84 s on 4 vCPUs (AMD EPYC)."]}}